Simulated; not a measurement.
{"formula": "DySb", "space_group": "Fm-3m", "property": "Seebeck coefficient against doping and temperature", "of": {"carriers": "holes"}, "method": {"name": "Boltzmann equation at a constant relaxation time, on r²SCAN's bands with spin–orbit coupling and without rVV10", "program": "VASP 6.6.1 and BoltzTraP2 26.3.1", "known_error": "In our tests on six undoped semimetals at 300 K, it had the wrong sign in four, and missed the measured coefficients by 9 to 177 μV/K. In later tests with our DFT code on ScAs and WSi₂, whose bands overlap by over 1 eV, it had the right signs, and missed their small coefficients by up to 7 μV/K. Our only test on a doped crystal whose bands overlap by over 0.1 eV in r²SCAN was Cu₃SbSe₄, which is really a semiconductor, and there it missed measured coefficients by up to 340 μV/K."}, "notes": ["The bands are VASP's, with its own PAW files, since our DFT code can't give spin–orbit coupling with the PAW files that we made to hold 4f in the core. So their gap without the coupling can differ from the ground state's.", "Each mass is that of one parabolic band with as many holes and the same conductivity or Seebeck coefficient. Those are of the holes alone, and count the undoped crystal's own among them.", "While one sign of carrier conducts, the coefficient depends on how the relaxation time changes with energy, and not on its length. The second set of values has scattering in proportion to the density of states, which in doped crystals missed measurements by more, nearly always falling short, and sometimes had the wrong sign. Among undoped semimetals it had the measured sign in CoSi, NbP, NbAs, TaAs and ScAs, but on r²SCAN's bands not in Fe₂VAl.", "Doping only moves the Fermi level in the static crystal's bands, which is crude at 10²¹ per cm³. Phonon drag and polarons are left out, and whether the crystal can be so doped or so heated isn't calculated.", "The remaining notes are on the crystal's structure and ground state.", "Dy is calculated as trivalent, with its 4f electrons held in the core, so their moment and levels are left out. Its PAW file is pslibrary's, regenerated with an added f projector that was set by agreement with VASP.", "The ground state's values with spin–orbit coupling are our DFT code's without it, plus the changes that VASP finds in r²SCAN, since our DFT code can't add it with our PAW files that hold 4f electrons in the core."], "caution": "Some of these results are doubtful; see the notes after them.", "values": {"net_doping_per_cm3": [1e+18, 1e+19, 1e+20, 1e+21], "seebeck_coefficient_microvolt_per_K": {"300 K": [-7, -7, -6, 3], "600 K": [-13, -13, -12, 6], "900 K": [-18, -18, -16, 10]}, "seebeck_coefficient_with_scattering_by_density_of_states_microvolt_per_K": {"300 K": [-4, -4, -3, -1], "600 K": [-6, -6, -6, -3], "900 K": [-8, -8, -8, -5]}, "conductivity_over_relaxation_time_1e18_per_ohm_m_s": {"300 K": [110, 110, 110, 100], "600 K": [110, 110, 110, 110], "900 K": [120, 120, 120, 110]}, "undoped_seebeck_coefficient_microvolt_per_K": {"300 K": -7, "600 K": -13, "900 K": -18}, "undoped_seebeck_coefficient_with_scattering_by_density_of_states_microvolt_per_K": {"300 K": -4, "600 K": -6, "900 K": -8}, "undoped_conductivity_over_relaxation_time_1e18_per_ohm_m_s": {"300 K": 110, "600 K": 110, "900 K": 120}, "undoped_carriers_of_each_sign_per_cm3": {"300 K": 4.8e+20, "600 K": 5e+20, "900 K": 5.3e+20}, "fermi_level_below_the_valence_band_top_eV": {"300 K": [0.89, 0.89, 0.91, 1.15], "600 K": [0.89, 0.89, 0.91, 1.15], "900 K": [0.89, 0.89, 0.92, 1.15]}, "conductivity_mass_in_electron_masses": {"300 K": [0.27, 0.27, 0.28, 0.35], "600 K": [0.28, 0.28, 0.28, 0.35], "900 K": [0.28, 0.28, 0.29, 0.36]}, "seebeck_mass_in_electron_masses": {"300 K": [0.32, 0.32, 0.34, 0.5], "600 K": [0.33, 0.33, 0.35, 0.51], "900 K": [0.35, 0.35, 0.36, 0.53]}, "highest_power_factor_over_relaxation_time_1e10_W_per_m_K2_s": {"300 K": 0.067, "600 K": 0.36, "900 K": 1.0}, "doping_at_that_power_factor_per_cm3": {"300 K": 1e+21, "600 K": 1e+21, "900 K": 1e+21}, "seebeck_coefficient_at_that_power_factor_microvolt_per_K": {"300 K": 3, "600 K": 6, "900 K": 10}, "overlap_of_these_bands_eV": 1.32}, "structure": {"cell": {"a": 6.157}, "sites": [["Dy", "4a", 0, 0, 0], ["Sb", "4b", 0.5, 0.5, 0.5]], "relaxed_in": "r²SCAN+rVV10", "starting_structure": "a measured one from the Crystallography Open Database"}, "ground_state": {"method": "r²SCAN+rVV10", "program": "our DFT code", "energy_above_hull_meV_per_atom": 0, "magnetic_order_without_4f_moments": "none"}, "notes_on_the_results": {"notes": ["The undoped crystal's own electrons and holes change the coefficient by 10 μV/K or more up to 10²¹ per cm³ at 300 K, up to 10²¹ at 600 K and up to 10²¹ at 900 K, and the second set's often at heavier doping and lower temperature too. Those values, of which some even have their sign reversed, hang on the overlap, and on giving electrons and holes the same relaxation time. r²SCAN can close a real gap. In our DFT code and without spin–orbit coupling, HSE06 gives these bands no gap.", "The bands have an overlap of 1.32 eV, against an overlap of 1.04 eV without spin–orbit coupling. A narrow gap or an overlap can change much with the method, and these results with it. The 4f electrons of Dy are held in the core. That leaves out their moments, which would scatter the carriers, and their levels, which may lie in the gap and trap them.", "Within 0.3 eV of their top, the valence bands have maxima at Γ (one valley, shared by 2 bands).", "BoltzTraP2 interpolated the bands from 599 k-points that symmetry leaves distinct, and misses further points in and around the overlap by about 1 meV.", "If the real crystal has a gap, even HSE06 may leave it too narrow or closed, since the structure was relaxed without one, which can move the bonds that set it.", "The undoped values hang on the overlap, and the coefficient above all on the assumption that electrons and holes have the same relaxation time.", "The highest power factor is sought among the dopings of 10¹⁷ to 10²¹ per cm³ that give the coefficient the carriers' own sign, and leave the Fermi level within 0.5 eV of the overlap. At 300, 600 and 900 K it is still rising at one of those limits. At 300, 600 and 900 K its coefficient is under 100 μV/K in size, so the carriers' own conduction of heat would leave a poor thermoelectric."]}, "run_times": {"this_property": ["VASP, r²SCAN single point, 2 runs (2 atoms): 13 s (5×5×5 k-mesh, light settings) and 33 s (12×12×12 k-mesh) on 4 vCPUs (AMD EPYC).", "VASP, r²SCAN single point with band energies (2 atoms, 9×9×9 k-mesh, bands at 72 k-points): 39 s on 4 vCPUs (AMD EPYC).", "VASP, r²SCAN+SOC single point with band energies, 4 runs (2 atoms, 1,024 k-points): from 4.4 min (bands at 35 k-points) to 17 min (bands at 246 k-points) on 4 vCPUs, summing to 46 min.", "BoltzTraP2, band interpolation and Boltzmann transport (2 atoms, 8 bands, 599 irreducible k-points): 32 s on 4 vCPUs (AMD EPYC).", "BoltzTraP2, band interpolation and search for valleys (2 atoms, 8 bands, 599 irreducible k-points): 30 s on 4 vCPUs (AMD EPYC).", "Together these used 3.2 vCPU-hours."]}}